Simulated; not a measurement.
{"formula": "Rb2AmTe3O12", "space_group": "R-3m", "property": "Bader charges", "method": {"name": "r²SCAN, with Bader's analysis of the density", "program": "our DFT code", "known_error": "In our tests on over 100 crystals, our DFT code's and VASP's mean charges of an element differed by 0.01 e in the median, and by about 0.3 e at most, in perchlorates, where our DFT code's match a calculation with all the electrons."}, "notes": ["A Bader charge is not an oxidation state: in a salt it's usually smaller, and in an alloy it also counts how the atoms share the space.", "Our own script averages the atoms' charges, and gives any maximum of the density on a bond between two like atoms of a non-metal or metalloid to those atoms.", "The values leave out spin–orbit coupling.", "The remaining notes are on the crystal's structure and ground state.", "Nearly all the compounds of Am from which the hull is built are copies of like elements' compounds, so a missing competing phase is likelier than usual.", "A partly filled 5f shell has several states in r²SCAN, and a calculation can end in one that is up to 0.1 eV per atom above the lowest, with another gap and another ranking of the magnetic orders. In our tests against measurement, r²SCAN bound trivalent americium too weakly, by about 0.8 eV for each Am atom, and tetravalent by 0.4. So it can make americium divalent where it really isn't.", "r²SCAN puts the filled 5f levels of americium too high and the empty ones too low, so the real gap may be much wider than r²SCAN's, as it was by 1.5 to 2 eV in our tests of three dioxides.", "With spin–orbit coupling a gap in r²SCAN is usually too narrow, so it needn't be nearer the real one than the gap without.", "r²SCAN can choose the wrong magnetic order, or give one to a crystal that really has none."], "caution": "The crystal's structure or ground state is in some doubt; see the notes after the results.", "values": {"mean_charges_e": {"Rb": 0.92, "Am": 2.45, "Te": 3.49, "O": -1.23}, "mean_basin_volumes_Å3": {"Rb": 29.9, "Am": 15.7, "Te": 8.5, "O": 15.6}}, "structure": {"cell": {"a": 7.255, "c": 19.089}, "sites": [["Rb", "6c", 0, 0, 0.3846], ["Am", "3a", 0, 0, 0], ["Te", "9d", 0.5, 0, 0.5], ["O", "18h", 0.1318, 0.8682, 0.1848], ["O", "18h", 0.1378, 0.8622, 0.93]], "relaxed_in": "r²SCAN", "starting_structure": "a guess, made by putting other elements into another crystal's structure, with its cell estimated from like compounds, by learned potentials and a fit to DFT's volumes"}, "ground_state": {"method": "r²SCAN", "program": "our DFT code", "energy_above_hull_meV_per_atom": 0, "magnetic_order": "antiferromagnetic"}, "notes_on_the_results": {"notes": ["The remaining notes are on the crystal's structure and ground state.", "The ground state's moments on americium are the spins alone, without the orbital moments that spin–orbit coupling brings. The real moments on americium, and their order, may be quite different, or they may vanish.", "The ground state's band edges weren't searched for again with spin–orbit coupling, so its gap with that may be too wide."]}, "run_times": {"this_property": ["Our DFT code, r²SCAN single point with Bader charges (36 atoms, 100 k-points, spin-polarised): 2.1 min on 16 vCPUs (Intel Xeon)."]}}